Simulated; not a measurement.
{"formula": "TaSe2", "space_group": "R-3m", "property": "orbital make-up of the electronic states", "method": {"name": "r²SCAN+rVV10, with Löwdin's projections of the states", "program": "our DFT code", "known_error": "In our tests on 61 crystals, our DFT code and VASP agreed within 0.05 eV on a centre and 1 point on a share nine times in ten, but another choice of orbitals often changes a share by 10 to 60% of itself, and typically moves a centre by 0.1 eV, or by 0.3 for an early metal's d and 0.7 for a metal's p."}, "notes": ["Our DFT code projects the states on free atoms' orbitals, made orthogonal by Löwdin's method, and our own script averages over energy, so counts and shares are approximate.", "A shell's centre is the mean energy of the middle 80% of its filled states, over all its element's atoms, and its marks are the means around their 10% and 90% points. Its count includes its share of the bonds, so a formally empty shell has one too.", "Energies are from the Fermi level, and states are counted down to −17 eV. A shell may have gaps between its marks, so its centre is a mean and needn't be a level. Weight in a distant band can pull a mark far out, and the centre too.", "Densities of states are of both spins, and are converged to about 5%, except beside narrow peaks and in dips. Those at the Fermi level are averaged over about 0.1 eV, so beside a steep edge they take in its tail.", "The rest of the states lies in shells that aren't named, such as most elements' outer s, or in no orbital, as between the atoms. Most metals' empty p shells aren't projected on, so their neighbours' counts and shares take in part of that weight.", "These states are calculated without spin–orbit coupling, which would split Se 4p and Ta 5d."], "structure": {"cell": {"a": 3.481, "c": 19.314}, "sites": [["Ta", "3a", 0, 0, 0], ["Se", "6c", 0, 0, 0.2486]], "relaxed_in": "r²SCAN+rVV10", "starting_structure": "a calculated one from the Materials Project"}, "values": {"filled_shells": {"Ta 5d": {"electrons_per_atom": 3.9, "centre_eV": null, "lower_mark_eV": null, "upper_mark_eV": -0.5}, "Se 4p": {"electrons_per_atom": 4.3, "centre_eV": -3.81, "lower_mark_eV": -5.8, "upper_mark_eV": -1.8}}, "states_at_the_fermi_level_per_eV_per_atom": 0.54, "mean_states_per_eV_per_atom_in_ranges_from_the_fermi_level": {"−1.5 to 0 eV": 0.29, "−0.3 to 0 eV": 0.44, "0 to 0.3 eV": 0.61, "0 to 1.5 eV": 0.5}, "shares_at_the_fermi_level_percent": {"Ta 5d": 72, "Se 4p": 24, "the rest": 4}, "states_at_the_fermi_level_per_eV_per_atom_of_its_element": {"Ta 5d": 1.18, "Se 4p": 0.2}}, "ground_state": {"method": "r²SCAN+rVV10", "program": "our DFT code", "energy_above_hull_meV_per_atom": 38, "magnetic_order": "none"}, "notes_on_the_results": {"notes": ["Part of Ta 5d lies far down, among the s bands, which pull its lower mark down to −9.4 eV, and can pull its centre too, which comes out at −3.63 eV, so neither is given as a value.", "Within 1.5 eV of the Fermi level the density of states, per eV and atom and averaged over about 0.1 eV, is highest (0.61) at +0.15 eV. It stays above half of that from −0.72 to +0.47 eV. Within 1.5 eV of the Fermi level it is lowest (0.15) at −1.25 eV.", "The remaining notes are on the crystal's structure and ground state.", "The crystal lies 38 meV per atom above another structure of this formula, a measured one (COD 2310532) in space group P6_3/mmc."]}, "run_times": {"this_property": ["Our DFT code, r²SCAN+rVV10 single point with density of states (3 atoms, 12×12×12 k-mesh, 22×22×22 k-mesh for the density of states): 11 s on 16 vCPUs (AMD EPYC)."]}}